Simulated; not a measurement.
{"material": "amorphous SiO₂/largely crystalline HfO₂ with an oxide layer of 50% B and 50% Ra", "family": "dipole layers between amorphous silica and largely crystalline hafnia", "design": {"dopant": "Ra", "codopant": "B", "share": 50}, "added_cations_1e14_per_cm2": {"B": 3.63, "Ra": 3.63}, "method": "Learned potentials made this structure. NEP89 quenched the two films, and PET-MAD relaxed them, and then, with every mass set to 25 u, melted the middle of the stack at 5000 K, held it at 3200 K for 4.5 ps, cooled it to 1400 K in 9 ps and then to 100 K, and relaxed it. r²SCAN at 500 eV (PAW, Γ point, dipole correction) then relaxed it for up to 12 steps, towards 0.12 eV/Å. Atoms tagged 0 stayed where the potentials put them, and those tagged 2 moved as one body. The undoped stacks' and crystalline oxides' values were calculated beforehand in the DFT code, with the same PAW files. A threshold shift is the vacuum step of a blank, which is the same stack with a layer of HfO₂, less this stack's.", "check_against_measurements": "This method missed its check: for six elements, differences between mean shifts were 0.32 V off, where 0.25 was allowed and predicting no change gives 0.44. That supports a large change's direction, and not its size. The other quantities are unchecked. No measured shift was compared for B. No measured shift was compared for Ra.", "limits": "There is no silicon channel, gate metal or fixed charge, and the layer was put at the interface by hand. The potentials have no explicit long-range electrostatics. PET-MAD's energies favour large dipoles more than r²SCAN's do, so it probably exaggerates differences between layers. The slab's free faces can set its gap. The melt's height is fixed by an assumed volume for each oxide, which the added thickness mostly repeats.", "note": "This is one small glass. Its step scatters from glass to glass by 0.6 to 1.2 V, depending on the layer, so only the mean of many is a prediction. A state's shares are as the DFT code divides it among the atoms, and another division would give other shares.", "zero_of_the_shifts": "The blank only adds HfO₂ to HfO₂, which should shift nothing, yet its vacuum step lies 0.26 ± 0.05 V from that of the stack with no layer, for an unknown cause. So the zero of these shifts is unsure by about that much, and those from the blank were mostly more negative than the measured ones.", "threshold_shift_of_all_cells_V": {"mean": -0.933, "standard_error": 0.08, "cells": 128, "mean_from_the_stack_with_no_layer": -0.669}, "r2SCAN": {"vacuum_step_hafnia_less_silica_eV": -0.003, "slab_gap_eV": 3.832, "highest_filled_state_shares": {"Si": 0.0, "O": 0.94, "Hf": 0.06, "Ra": 0.0, "B": 0.0}, "lowest_empty_state_shares": {"Si": 0.27, "O": 0.65, "Hf": 0.02, "Ra": 0.04, "B": 0.02}, "threshold_shift_V": -1.237, "largest_force_left_eV_per_angstrom": 0.999, "dopants": {"B": {"effective_coordination_number": 2.71, "oxygen_bond_angstrom": 1.346, "share_of_its_oxygens_on_Si": 0.3, "share_of_its_oxygens_on_Hf": 0.5}, "Ra": {"effective_coordination_number": 5.38, "oxygen_bond_angstrom": 2.776, "share_of_its_oxygens_on_Si": 0.24, "share_of_its_oxygens_on_Hf": 0.71}}, "Si_O_Si_bridges": 45, "oxygens_on_one_Si": 6, "O_O_bonds": 0}, "structure_from_the_learned_potentials": {"cell_angstrom": [10.5, 10.5, 29.0], "elements": "Si Si O O O O Si Si O Si Si Si O O Si O O O O O Si Si Si O Si Si O O Si Si O Si O O O O O Si Si O O O O O O O O O O O Si O Si O O O Si O O O Si O O O O O O O O Si Si O O O O O Hf Hf Hf O O O Hf O O O O O Hf O Hf O Hf O O O O Hf O O Hf O Hf Hf Hf O O Hf Hf O Hf O O O O O Hf O O O O O Hf Hf Hf O Hf O Hf O O O O O O Hf O O O O O Hf O Hf O O O Ra O B O Ra Ra O O B B O O Ra O B", "tags": "111011101000100000101010100111110001000011100110010010100101111001100101112111111212122221212121122212221112112222121112212121122211112222221121111111111111111111", "positions_angstrom": [[1.678, 0.758, 11.65], [7.973, 1.184, 9.017], [2.301, 5.791, 9.483], [2.651, 1.291, 7.068], [8.844, 9.111, 12.736], [9.449, 10.331, 15.029], [3.998, 2.815, 12.249], [8.625, 1.405, 5.958], [4.515, 0.651, 14.565], [2.862, 2.906, 6.998], [1.826, 6.92, 8.351], [10.411, 3.842, 5.908], [2.954, 3.031, 16.706], [6.499, 3.457, 7.232], [7.624, 4.631, 7.276], [4.256, 3.054, 6.077], [7.015, 5.874, 6.452], [8.949, 10.359, 5.536], [5.443, 1.942, 12.388], [7.37, 8.236, 5.41], [8.566, 10.425, 13.688], [3.783, 0.12, 7.105], [3.571, 4.725, 9.597], [3.461, 9.398, 6.074], [5.462, 0.54, 13.284], [7.291, 8.768, 8.616], [8.755, 1.414, 7.601], [8.968, 3.453, 11.104], [9.453, 1.904, 11.454], [7.747, 3.968, 10.14], [0.553, 1.916, 11.654], [1.514, 8.542, 13.33], [2.096, 7.242, 5.205], [6.136, 8.044, 7.726], [7.091, 1.838, 5.472], [3.04, 8.017, 13.067], [9.135, 4.276, 6.821], [0.604, 6.722, 5.692], [6.324, 7.329, 6.262], [3.176, 3.6, 8.457], [5.294, 7.115, 11.772], [8.921, 1.314, 12.853], [7.16, 2.526, 9.595], [7.843, 4.937, 8.839], [9.776, 2.42, 5.326], [7.058, 7.721, 9.914], [1.506, 8.368, 8.989], [1.421, 3.504, 6.491], [3.222, 7.095, 7.528], [9.067, 0.947, 10.199], [3.409, 7.758, 6.05], [8.639, 8.682, 7.657], [6.059, 6.514, 10.458], [4.869, 7.239, 5.541], [3.022, 1.503, 12.034], [10.0, 7.893, 5.427], [8.78, 8.806, 6.008], [1.764, 0.067, 10.215], [7.026, 10.352, 8.864], [7.084, 5.248, 11.141], [4.258, 8.363, 12.015], [3.502, 8.551, 10.621], [3.635, 3.527, 13.6], [5.224, 0.85, 6.881], [3.758, 9.966, 8.566], [7.775, 4.956, 13.51], [4.995, 5.655, 9.54], [0.204, 5.249, 5.072], [0.657, 6.54, 7.31], [2.638, 9.381, 9.563], [5.748, 2.313, 6.36], [5.048, 9.701, 12.412], [4.044, 9.978, 19.005], [6.323, 1.122, 18.126], [7.908, 2.641, 23.923], [9.094, 2.364, 19.264], [7.397, 6.24, 18.446], [4.998, 4.266, 19.856], [4.957, 8.063, 19.764], [2.448, 6.787, 16.363], [3.06, 7.675, 19.208], [2.658, 6.145, 23.917], [9.845, 7.995, 19.793], [10.35, 2.643, 23.866], [1.079, 9.564, 20.247], [7.91, 6.139, 23.918], [2.652, 9.644, 23.92], [10.304, 7.896, 21.909], [9.055, 7.892, 23.496], [7.82, 8.336, 15.594], [6.468, 9.64, 22.396], [0.932, 2.781, 20.232], [9.056, 0.89, 23.498], [3.345, 4.892, 18.927], [7.581, 4.387, 22.106], [5.826, 7.567, 18.1], [9.019, 9.756, 20.128], [3.802, 0.892, 23.496], [5.054, 0.89, 21.911], [7.583, 0.888, 22.11], [2.299, 2.951, 18.557], [5.055, 7.89, 21.909], [3.802, 7.893, 23.493], [3.804, 4.392, 23.497], [10.222, 0.737, 19.654], [6.171, 9.612, 20.316], [3.916, 2.466, 19.666], [1.218, 6.145, 22.39], [9.679, 8.817, 16.536], [5.984, 6.149, 20.216], [6.468, 6.139, 22.395], [7.582, 7.892, 22.108], [5.054, 4.391, 21.913], [10.306, 0.892, 21.91], [1.752, 1.019, 18.387], [10.351, 6.144, 23.863], [1.934, 6.228, 18.329], [7.519, 2.833, 16.214], [6.379, 2.708, 20.258], [2.332, 7.896, 22.102], [2.333, 0.895, 22.104], [8.592, 7.925, 18.083], [6.467, 2.638, 22.396], [7.457, 2.826, 18.134], [1.216, 9.645, 22.39], [6.113, 4.417, 18.204], [5.282, 0.896, 19.788], [10.346, 9.645, 23.865], [1.219, 2.644, 22.392], [2.657, 2.644, 23.922], [0.861, 6.122, 20.137], [0.676, 7.918, 18.046], [0.836, 4.449, 18.11], [2.812, 9.168, 16.571], [5.093, 9.64, 23.863], [9.055, 4.389, 23.493], [5.099, 2.64, 23.87], [5.101, 6.144, 23.869], [7.904, 9.641, 23.928], [2.333, 4.394, 22.106], [1.317, 8.441, 14.955], [10.032, 4.424, 19.726], [10.305, 4.39, 21.907], [2.119, 9.522, 18.523], [9.551, 6.833, 15.693], [10.234, 10.275, 17.778], [3.837, 3.817, 10.938], [9.497, 4.2, 15.404], [7.342, 6.056, 16.272], [7.938, 5.693, 12.481], [8.783, 6.23, 20.022], [5.13, 4.242, 15.569], [5.776, 9.686, 16.447], [1.41, 10.107, 12.808], [0.295, 7.703, 12.666], [8.17, 7.016, 15.782], [2.268, 8.06, 15.97], [8.68, 4.586, 18.161], [6.954, 0.136, 13.865], [2.117, 1.26, 15.223], [8.658, 6.805, 12.185], [9.426, 7.887, 12.577]]}, "structure_after_r2SCAN": {"cell_angstrom": [10.5, 10.5, 29.0], "elements": "Si Si O O O O Si Si O Si Si Si O O Si O O O O O Si Si Si O Si Si O O Si Si O Si O O O O O Si Si O O O O O O O O O O O Si O Si O O O Si O O O Si O O O O O O O O Si Si O O O O O Hf Hf Hf O O O Hf O O O O O Hf O Hf O Hf O O O O Hf O O Hf O Hf Hf Hf O O Hf Hf O Hf O O O O O Hf O O O O O Hf Hf Hf O Hf O Hf O O O O O O Hf O O O O O Hf O Hf O O O Ra O B O Ra Ra O O B B O O Ra O B", "tags": "111011101000100000101010100111110001000011100110010010100101111001100101112111111212122221212121122212221112112222121112212121122211112222221121111111111111111111", "positions_angstrom": [[1.7, 0.966, 11.504], [7.94, 1.215, 9.029], [2.225, 5.782, 9.46], [2.651, 1.291, 7.068], [8.974, 9.48, 13.002], [9.372, 10.934, 15.19], [4.032, 2.981, 12.216], [8.625, 1.405, 5.958], [4.323, 0.7, 14.345], [2.862, 2.906, 6.998], [1.826, 6.92, 8.351], [10.411, 3.842, 5.908], [2.551, 3.684, 16.835], [6.499, 3.457, 7.232], [7.624, 4.631, 7.276], [4.256, 3.054, 6.077], [7.015, 5.874, 6.452], [8.949, 10.359, 5.536], [5.435, 2.082, 12.301], [7.37, 8.236, 5.41], [8.529, 10.841, 13.831], [3.783, 0.12, 7.105], [3.559, 4.796, 9.558], [3.461, 9.398, 6.074], [5.428, 0.685, 13.196], [7.291, 8.768, 8.616], [8.755, 1.414, 7.601], [8.89, 3.558, 11.041], [9.427, 2.056, 11.408], [7.597, 4.018, 10.156], [0.536, 2.076, 11.481], [1.676, 8.898, 13.365], [2.096, 7.242, 5.205], [6.136, 8.044, 7.726], [7.091, 1.838, 5.472], [3.162, 8.262, 13.134], [9.135, 4.276, 6.821], [0.604, 6.722, 5.692], [6.324, 7.329, 6.262], [3.176, 3.6, 8.457], [5.259, 7.199, 11.717], [8.94, 1.601, 12.862], [7.092, 2.535, 9.567], [7.843, 4.937, 8.839], [9.776, 2.42, 5.326], [7.061, 7.699, 9.895], [1.504, 8.386, 8.958], [1.421, 3.504, 6.491], [3.222, 7.095, 7.528], [9.014, 1.003, 10.227], [3.409, 7.758, 6.05], [8.639, 8.682, 7.657], [6.006, 6.489, 10.426], [4.869, 7.239, 5.541], [3.028, 1.753, 11.802], [10.0, 7.893, 5.427], [8.78, 8.806, 6.008], [1.732, 0.171, 10.108], [7.026, 10.352, 8.864], [6.792, 5.152, 11.024], [4.317, 8.512, 11.982], [3.411, 8.652, 10.668], [3.666, 3.635, 13.609], [5.224, 0.85, 6.881], [3.758, 9.966, 8.566], [7.574, 5.476, 13.874], [4.88, 5.815, 9.406], [0.204, 5.249, 5.072], [0.657, 6.54, 7.31], [2.596, 9.434, 9.55], [5.748, 2.313, 6.36], [5.207, 9.831, 12.247], [3.65, 10.84, 19.196], [5.899, 1.99, 18.352], [7.516, 3.527, 24.139], [8.749, 3.165, 19.395], [7.01, 7.098, 18.671], [4.626, 5.133, 20.057], [4.575, 8.952, 19.972], [2.345, 7.585, 16.678], [2.674, 8.552, 19.469], [2.267, 7.032, 24.132], [9.472, 8.904, 20.02], [9.958, 3.53, 24.082], [0.698, 10.366, 20.47], [7.518, 7.026, 24.134], [2.26, 10.531, 24.136], [9.912, 8.783, 22.125], [8.663, 8.779, 23.711], [7.537, 9.101, 15.783], [6.076, 10.527, 22.611], [0.539, 3.689, 20.462], [8.664, 1.776, 23.714], [2.975, 5.702, 19.114], [7.189, 5.274, 22.322], [5.457, 8.441, 18.322], [8.655, 10.65, 20.333], [3.41, 1.778, 23.712], [4.662, 1.777, 22.127], [7.191, 1.775, 22.325], [1.949, 3.787, 18.676], [4.663, 8.776, 22.125], [3.41, 8.78, 23.708], [3.413, 5.279, 23.713], [9.916, 1.627, 19.895], [5.777, 10.494, 20.538], [3.544, 3.337, 19.839], [0.827, 7.032, 22.605], [9.371, 9.572, 16.814], [5.603, 7.02, 20.427], [6.076, 7.026, 22.61], [7.19, 8.778, 22.323], [4.662, 5.278, 22.128], [9.914, 1.778, 22.126], [1.341, 1.876, 18.789], [9.959, 7.031, 24.079], [1.627, 7.083, 18.582], [7.198, 3.64, 16.496], [5.998, 3.587, 20.477], [1.94, 8.783, 22.317], [1.942, 1.782, 22.32], [8.203, 8.805, 18.307], [6.076, 3.524, 22.612], [7.054, 3.656, 18.404], [0.824, 10.532, 22.606], [5.719, 5.281, 18.39], [4.863, 1.754, 19.993], [9.954, 10.532, 24.081], [0.827, 3.531, 22.608], [2.265, 3.531, 24.137], [0.503, 6.972, 20.371], [0.311, 8.684, 18.22], [0.476, 5.317, 18.305], [2.419, 10.012, 16.778], [4.701, 10.527, 24.079], [8.664, 5.276, 23.709], [4.707, 3.527, 24.085], [4.709, 7.031, 24.085], [7.512, 10.528, 24.144], [1.941, 5.28, 22.322], [1.44, 8.983, 14.938], [9.701, 5.313, 19.967], [9.913, 5.277, 22.123], [1.704, 10.383, 18.706], [9.285, 7.613, 15.87], [9.993, 11.019, 18.037], [3.877, 4.03, 10.946], [9.375, 4.959, 16.059], [7.075, 6.836, 16.492], [8.107, 6.316, 13.129], [8.405, 7.141, 20.246], [4.957, 5.057, 15.647], [5.5, 10.514, 16.668], [1.521, 10.391, 12.726], [0.419, 8.043, 12.748], [7.895, 7.794, 15.981], [2.124, 8.81, 16.159], [8.293, 5.429, 18.474], [6.911, 0.481, 13.883], [2.058, 1.852, 15.041], [8.75, 7.197, 12.455], [9.58, 8.312, 12.788]]}, "run_times": ["melt and quench of 2 cells with the learned potential PET-MAD, 64 runs (162 atoms): 3,363 to 5,382 s each on 4 vCPUs (AMD EPYC).", "r²SCAN relaxation, 128 runs (162 atoms): 277 to 1,927 s each on 16 vCPUs (AMD EPYC, Intel Xeon).", "HSE06 single point, 4 runs (162 atoms): 402 to 919 s each on 16 vCPUs (AMD EPYC, Intel Xeon)."]}